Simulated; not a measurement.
{"formula": "Y3Ir2PtZn3", "space_group": "P-62m", "property": "electric field gradients and quadrupole couplings", "method": {"name": "r²SCAN", "program": "dft", "known_error": "These runs use's own PAW data, which differ from the ground state's."}, "notes": ["The gradients are for atoms at rest. Vzz is the tensor's principal value of largest size. A coupling is the size of eQVzz/h, for the isotope's tabulated quadrupole moment Q (Stone, IAEA, INDC(NDS)-0833, 2021).", "Spin–orbit coupling is left out, which can move the gradients at and beside Ir and Pt. In our tests it moved some heavy elements' by next to nothing, and Bi's in Bi₂Se₃ by over half.", "We haven't compared a gradient at Pt with measurement, so the known error doesn't cover it."], "caution": "Some of these results are doubtful; see the notes after them.", "structure": {"cell": {"a": 7.161, "c": 3.864}, "sites": [["Y", "3f", 0.4086, 0, 0], ["Ir", "2d", "1/3", "2/3", 0.5], ["Pt", "1a", 0, 0, 0], ["Zn", "3g", 0.7469, 0, 0.5]], "relaxed_in": "r²SCAN", "starting_structure": "a calculated one from the Open Quantum Materials Database"}, "values": {"sites": {"Y": {"Vzz_1e21_V_per_m2": -3.12, "asymmetry": 0.97}, "Ir": {"Vzz_1e21_V_per_m2": 23.6, "asymmetry": 0.0, "Vzz_axis": "along c", "isotope": "191Ir", "quadrupole_coupling_size_MHz": 467, "highest_NQR_line_MHz": 233}, "Pt": {"Vzz_1e21_V_per_m2": 3.22, "asymmetry": 0.0}, "Zn": {"Vzz_1e21_V_per_m2": -1.71, "asymmetry": 0.38, "isotope": "67Zn", "quadrupole_coupling_size_MHz": 5.04, "highest_NQR_line_MHz": 1.47}}}, "ground_state": {"method": "r²SCAN", "program": "dft", "energy_above_hull_meV_per_atom": 13, "magnetic_order": "none"}, "notes_on_the_results": {"notes": ["By Löwdin's projections in the DFT code, Ir's d orbitals hold 8.36 electrons, and dxy + dx²−y² − (dxz + dyz)/2 − dz² is +0.01, with z along the axis of Vzz. These counts move charge from anions to cations, so they compare only between sites with like neighbours, and to about 0.03 electron. A positive imbalance makes Vzz more positive, but uneven p orbitals, which aren't counted, often outweigh it.", "The gradient at Pt is what is left of large parts that cancel.", "The gradient at Ir is less sure than the known error says.", "At Y, Pt and Zn, a coarser mesh of k-points may change the gradient by up to a quarter, or by 0.04 × 10²¹ V/m² where it is small.", "Where the asymmetry is near 1, Vzz's sign and axis say little."]}, "run_times": {"this_property": ["r²SCAN single point with electric field gradients (9 atoms, 3,024 k-points): 3.1 min on 4 vCPUs (Intel Xeon).", "r²SCAN single point with electric field gradients on a coarser k-mesh as a check (9 atoms, 1,377 k-points): 35 s on 4 vCPUs (Intel Xeon).", "r²SCAN single point (9 atoms, 637 k-points): 31 s on 4 vCPUs (AMD EPYC).", "Together these used 17 vCPU-minutes."]}}